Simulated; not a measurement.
{"formula": "WMoTe2Se2", "space_group": "P-3m1", "property": "refractive index and optical absorption", "method": {"name": "r²SCAN+rVV10 by independent particles, moved to HSE06's gap, without excitons, local fields, phonons or spin–orbit coupling", "program": "dft", "known_error": "In our tests on 54 crystals with direct gaps over 1.2 eV, it missed the refractive index measured below the gap by 3% on average, while Abbe numbers were about a quarter too high, and absorption near the edge was often only half the measured."}, "notes": ["Local fields would lower the index and the absorption most for light polarised perpendicular to its layers. In our tests on four layered semiconductors, that index less the one within the layers was 0.2 to 0.6 too high, so a large birefringence may be half the real one, and a small one many times too small or of the wrong sign. If p, d or f levels of W and Te form a band edge, spin–orbit coupling mixes them, which can brighten a weak or forbidden transition, though not one that parity forbids, and can shrink the spread between polarisations.", "The onsets share the error of HSE06's gap. In our tests on 150 semiconductors to which it gave 1 to 4 eV, HSE06 missed the measured gap by 0.3 eV on average, and was up to about 1 eV too narrow in ionic ones.", "The remaining notes are on the crystal's structure and ground state.", "Without spin–orbit coupling, a narrow gap in r²SCAN+rVV10 of a compound of Sb, Te, Hg or Tl can be too wide as well as too narrow."], "caution": "Some of these results are doubtful; see the notes after them.", "structure": {"cell": {"a": 3.412, "c": 27.416}, "sites": [["W", "2d", "1/3", "2/3", 0.1181], ["Mo", "2d", "1/3", "2/3", 0.6319], ["Te", "2d", "1/3", "2/3", 0.3009], ["Te", "2d", "1/3", "2/3", 0.4354], ["Se", "2d", "1/3", "2/3", 0.8225], ["Se", "2d", "1/3", "2/3", 0.9412]], "relaxed_in": "r²SCAN+rVV10", "starting_structure": "a calculated one from the Alexandria database"}, "values": {"refractive_index_at_long_wavelengths": 3.74, "electronic_permittivity": 14.0, "refractive_index_at_589_nm": 4.3, "refractive_index_at_589_nm_by_polarisation": {"across c": 4.63, "along c": 3.66}, "birefringence_at_long_wavelengths": 0.777, "birefringence_at_589_nm": 0.964, "abbe_number": null, "onset_of_direct_absorption_at_1_per_μm_eV": 1.57, "onset_above_band_gap_eV": 0.54, "onset_of_direct_absorption_at_10_per_μm_eV": 1.7, "direct_absorption_at_589_nm_per_μm": 26, "efficiency_of_an_ideal_solar_cell_0.5_μm_thick_by_direct_absorption_percent": 18.7}, "ground_state": {"method": "r²SCAN+rVV10", "program": "dft", "energy_above_hull_meV_per_atom": 35, "magnetic_order": "none"}, "notes_on_the_results": {"notes": ["Every transition is moved up by 0.29 eV, which makes the least direct gap 1.03 eV, as in HSE06. That is also its band gap.", "The transition across r²SCAN+rVV10's least direct gap, at K, is weak: its Kane energy 2|p|²/m is 0.02 eV, as a mean over polarisations (0.03 across c and 0.00 along c). That is summed over the 2 transitions within about 0.03 eV of the lowest. The first transition at that point whose mean Kane energy is 1 eV or more lies 0.55 eV higher.", "Direct absorption that is under 1 per μm, but can still matter in a thick piece, begins at the least direct gap of 1.03 eV.", "Some polarisation reaches 1 per μm at 1.56 eV, and at 1.71 eV all of them do, a spread of 0.15 eV. By axis, it is first reached at 1.56 eV across c and 1.71 eV along c.", "Up to 8 eV, the mean ε₂, smoothed by 0.1 eV, has peaks of 11 at 2.2 eV, 16 at 3.4 eV and 15 at 4.8 eV.", "Light of 589 nm lies above the direct gap, so the index there is the real part of a complex one, which we haven't tested and which can change fast with the wavelength. The mean index doesn't rise from 656 nm to 486, where it is 4.65 and 4.00, so it has no Abbe number.", "Sunlight (AM1.5G) offers 46.8 mA/cm² above the band gap of 1.03 eV, of which a film 500 nm thick on a mirror, with no reflection at its front, absorbs 28.1. With only the radiative loss of a perfect absorber with that gap, a film's efficiency would be 18.7%.", "Spin–orbit coupling, which is left out, narrows the least direct gap by 0.15 eV, and may move the onsets by as much."]}, "run_times": {"this_property": ["HSE06 single point with band energies (12 atoms, 64 k-points, bands at 5 k-points): 52 s on 16 vCPUs (AMD EPYC).", "HSE06 single point (12 atoms, 64 k-points): 28 s on 16 vCPUs (Intel Xeon).", "r²SCAN+rVV10 single point with independent-particle optics (12 atoms, 144 k-points, 164 bands, k·p interpolation between the k-points): 51 s on 4 vCPUs (AMD EPYC).", "r²SCAN+rVV10 single point with independent-particle optics (12 atoms, 144 k-points, 1 k-point for the optics, 38 empty bands): 43 s on 4 vCPUs (AMD EPYC).", "Together these used 28 vCPU-minutes."]}}